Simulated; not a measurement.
{"formula": "LaAuSb2", "space_group": "P4/nmm", "property": "relaxed structure and ground state", "method": {"name": "revPBE+D3", "program": "dft", "in_general": "The crystal is relaxed with density functional theory in a plane-wave PAW code, using revPBE+D3, with spin. That is revPBE, a GGA functional, with the D3(BJ) correction for dispersion forces. DFT starts from a learned potential's guess (PET-MAD or PET-OMat) where that lies near the starting structure, and from the starting structure too where the guess goes far. A few collinear magnetic orders are tried wherever a moment survives, and the relaxation keeps the starting symmetry unless such an order lowers it. All this is at 0 K, for perfectly ordered crystals, without zero-point energy, spin–orbit coupling or a Hubbard U."}, "structure": {"origin_choice": 2, "cell": {"a": 4.408, "c": 10.215}, "sites": [["La", "2c", 0.25, 0.25, 0.2532], ["Au", "2a", 0.75, 0.25, 0], ["Sb", "2b", 0.75, 0.25, 0.5], ["Sb", "2c", 0.25, 0.25, 0.821]], "relaxed_in": "revPBE+D3", "starting_structure": "a measured one from the Crystallography Open Database", "before_relaxation": {"space_group": "P4/nmm", "origin_choice": 2, "cell": {"a": 4.436, "c": 10.432}, "sites": [["La", "2c", 0.25, 0.25, 0.2468], ["Au", "2a", 0.75, 0.25, 0], ["Sb", "2b", 0.75, 0.25, 0.5], ["Sb", "2c", 0.25, 0.25, 0.8306]]}}, "values": {"volume_Å3_per_atom": 24.81, "density_g_per_cm3": 9.69, "formation_energy_eV_per_atom": -0.814, "band_gap_eV": 0.0, "magnetic_order": "none"}, "measured": ["Measured at an unlisted temperature: a = 4.436 Å and c = 10.432 Å (Journal of Alloys and Compounds 245, 5, 1996; COD 1510213). The relaxed volume is 3.3% smaller. In the measured cell, the relaxed fractional coordinates put every atom within 0.10 Å of its measured place."], "notes_on_the_results": {"notes": ["Relaxed LaAuSb₂: space group P4/nmm, 8 atoms in the primitive cell, 24.81 Å³ per atom, 9.69 g/cm³", "Neighbours: La has 8 Sb (4 at 3.21 and 4 at 3.35 Å) and 4 Au at 3.40 Å [distorted cuboctahedron]. Au has 4 Sb at 2.86 Å, 4 Au at 3.12 Å and 4 La at 3.40 Å. Sb1 has 4 Sb at 3.12 Å and 4 La at 3.35 Å. Sb2 has 4 Au at 2.86 Å and 4 La at 3.21 Å.", "Formation energy: −0.814 eV per atom, from double hcp La (space group P6_3/mmc), fcc Au (space group Fm-3m) and rhombohedral Sb (space group R-3m).", "Magnetism: no moments. No lower state came from starting with parallel spins.", "Band gap (revPBE+D3): none, so it is a metal. The density of states at the Fermi level, averaged over about 0.1 eV, is 0.36 per eV per atom."]}, "run_times": {"this_calculation": ["revPBE+D3 single point, 5 runs (8 atoms): from 8 s (192 k-points, light settings) to 17 s (192 k-points, spin-polarised, light settings) on 4 vCPUs (Intel Xeon), summing to 66 s.", "revPBE+D3 relaxation, 2 runs (8 atoms): 21 s (192 k-points, 6 steps) and 36 s (432 k-points, 4 steps) on 4 vCPUs (Intel Xeon).", "revPBE+D3 single point with band energies (8 atoms, 256 k-points, bands at 115 k-points): 12 s on 4 vCPUs (AMD EPYC).", "s-dftd3, D3 dispersion energies at several volumes (8 atoms): 1 s on 4 vCPUs (AMD EPYC).", "Together these used 9.1 vCPU-minutes."]}}